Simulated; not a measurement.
{"step": "SiH2I2* → SiH2I* + I*", "covered_by": "PF3*, 5 in the cell, or 3.7 a nm²", "face": "Mo₃Si(110)", "about": "Part of a network of reactions for the thermal atomic layer deposition of Mo3Si on itself. The slab was cut from the crystal at rev-vdW-DF2's lattice (a = 4.891 Å), and is 6.7 Å thick, with its lowest 44% of atoms held and Si outermost. In rev-vdW-DF2 it had the lowest surface energy of 15 endings of 5 low-index faces that aren't polar, each in its smallest cell, at chemical potentials midway between those of the film's equilibria with its two neighbouring solids. In rev-vdW-DF2's tests of this slab with Cl, CO and an adatom, a finer k-mesh than the energies' moved an energy of adsorption by up to 0.008 eV (0.5%), a wider cell (where the site was the same) by 0.005 eV (0.3%), and more held layers by 0.05 eV (3.1%), where the percentages are of those energies' mean size.", "method": "Plane-wave PAW DFT in our DFT code. rev-vdW-DF2 made the structures and vibrations, from starts that learned potentials proposed, and r²SCAN+rVV10, optB88-vdW and RPBE are single points on those structures. optB88-vdW is close kin to rev-vdW-DF2, so their agreement shows little. RPBE has no dispersion, so it binds large fragments too weakly, to the slab and to each other. A star marks what is adsorbed. Energies are electronic, with no zero-point energy unless they say so. PET-MAD ran with D3 dispersion. The slab is Mo48Si24, with its lowest 32 atoms held, in a cell of 1.35 nm² by 22.5 Å, with a dipole correction. Its k-mesh is 2×2 shifted for structures and 3×3 shifted for energies, which are extrapolated from a Gaussian smearing of 0.2 eV. Each energy had a search for lower electronic states. rev-vdW-DF2's also tested for a magnet, and the other methods have spin only where it found one. In a bond or a structure the slab's atoms are marked (s) and the layer's (l), and z is from the slab's highest atom under the layer alone. Atoms count as bonded within 1.22 times the sum of their covalent radii plus 0.1 Å, and hollows of different stacking aren't told apart. Wavenumbers are with the slab held still, so by the reduced mass the stretch of a bond to one of its atoms is too low, by up to about half where that atom is much the lighter. The layer is held still too, so the stretch of a heavy atom's bond to one of its light atoms can be several times too low. The layer's copies are spectators, and whatever the equation names is added to them. Every structure has that same count, which stay whole on the slab but are arranged anew, and its energy is taken against the layer alone, as its own search arranged it, which needn't be the lowest way. What is added can squeeze the spectators into the rest of a small cell, which can cost more than on a wide face at this coverage. Only a metal atom that is added, bare or in a complex, may bond to spectators, and not if one of its ligands is their like. Any other bond to one counts as another species, and so as another step. Whether such a layer would form, or last at a process's temperature, isn't tested here. Each reactant and product is at its lowest found, in a cell of its own with the whole layer. But SiH2I2* was sought by landing the free molecule, so a lower form may lie behind a barrier. A path may pass through such a form, and the values still count from the given one.", "the_layer_alone_in_rev-vdW-DF2": {"copies_by_their_bonds": {"P to 1 Mo": 5}}, "search": "The learned potential PET-MAD began 18 scans and 40 guesses with the bonds half made, tried tops in 64 further arrangements of the spectators, and refined the lowest. DFT tried 2 of its lowest paths, and a lower one may exist. Moves between sites, of the spectators too, are taken to be faster than the step.", "known_errors": ["Against 15 barriers of small molecules on Ru, Rh, Ir and NiAl, derived from measurements (three are those of functionals that match molecular beams, one of them RPBE), the mean absolute error was 0.41 eV (46% of the mean size) in rev-vdW-DF2, 0.50 (55%) in r²SCAN+rVV10, 0.35 (39%) in optB88-vdW and 0.16 (18%) in RPBE. On average rev-vdW-DF2 put the 7 from the gas 0.56 eV (77%) too low, the 5 splittings on the surface 0.29 eV (31%) too low and the 3 recombinations 0.28 eV (22%) too high. In rev-vdW-DF2, 29 differences between them of over 0.2 eV (0.87 on average) were 58% off, and 86% had the right sign. So rev-vdW-DF2 missed our pass mark (0.2 eV and 25%, with differences under 50% off and 85% right in sign). RPBE met it. Trends between faces are barely tested. No measured case had a halogen, a precursor or a large ligand, or was on Mo or a silicide.", "That check is of clean faces. Among spectators only two values were checked, water's binding among O on Ru and CO's barrier to burning among O on Rh (with 0.44 of a layer, against the measured 0.5), and the mean absolute error was 0.18 eV (20% of the mean size) in rev-vdW-DF2, 0.33 (37%) in r²SCAN+rVV10, 0.18 (21%) in optB88-vdW and 0.27 (30%) in RPBE. These are too few for a pass.", "A lower arrangement may exist. A fragment that is no step's reactant has seldom had such a start.", "Of 161 random states and tops on covered faces, a search twice as long from another seed found one lower by over 0.1 eV for 29 (18%), by 1.12 eV at most, and only a higher one for 25. It found one for 1 of the 2 that had none.", "In 14 random cases with no spin in the narrower cells, VASP's r²SCAN+rVV10 gave the saddles' heights over their two ends within 0.008 eV of this program's on average (1.0% of their mean size), and 0.04 eV at worst."], "outcome": "On the lowest proposed path DFT couldn't converge this step's saddle, so the barrier is only an estimate, which may be too high or too low. The top is no stationary point: DFT relaxed it with its reacting coordinates held where PET-MAD's path was highest, and with springs on any other bond within the adsorbate that was about to part. ", "top_above_the_reactants_eV": {"clean": {"rev-vdW-DF2": 0.15, "r²SCAN+rVV10": 0.14, "optB88-vdW": 0.16, "RPBE": 0.19}}, "top_above_the_free_molecule_eV": {"clean": {"rev-vdW-DF2": -1.72, "r²SCAN+rVV10": -1.83, "optB88-vdW": -1.58, "RPBE": -0.72}}, "top_above_the_products_eV": {"clean": {"rev-vdW-DF2": 0.39, "r²SCAN+rVV10": 0.22, "optB88-vdW": 0.53, "RPBE": 0.25}}, "reaction_energy_eV": {"covered": {"rev-vdW-DF2": -0.63, "r²SCAN+rVV10": -0.7, "optB88-vdW": -0.55, "RPBE": -0.94, "range": "0.39 eV, 55% of their mean size (0.15 eV without RPBE)", "signs": "agree"}, "clean": {"rev-vdW-DF2": -0.24, "r²SCAN+rVV10": -0.08, "optB88-vdW": -0.37, "RPBE": -0.06}}, "entrance": "PET-MAD pressed the molecule through the layer onto the slab and lifted it off in several ways, and DFT relaxed only the highest point of the lowest one or two, with the height of its centre held and springs that keep its bonds from stretching far, which can raise it. A point whose layer then moved by over 0.8 Å is passed over, so the easiest way in may be lower. It lay 4.8 Å from the slab, and at -0.29 eV against the free molecule in rev-vdW-DF2. So no clear barrier over the gas was seen, but the potential may hide one further in.", "in_rev-vdW-DF2": {"apart": {"SiH2I2*": "I to 1 Mo (×2); Si to 1 Mo and 1 Si; H to 1 Mo", "I*": "I to 1 Mo and 1 Si", "SiH2I*": "Si to 3 Mo and 1 Si; H to 1 Mo"}, "at_the_top": {"bonds_to_the_slab_Å": {"I1–Mo(s)": [2.91], "Si2–Si(s)": [2.4], "Si2–Mo(s)": [2.73], "H4–Mo(s)": [1.82], "I5–Mo(s)": [2.86]}, "own_bonds_Å": {"I1–Si2": 2.61, "Si2–H3": 1.5, "Si2–H4": 1.66, "Si2–I5": 2.92}, "bader_charge_e": -0.37, "bader_charges_e": {"I1": -0.31, "Si2": 1.38, "H3": -0.59, "H4": -0.55, "I5": -0.3}, "work_function_eV": {"the_layer_alone": 5.36, "with_it": 5.11}, "wavenumbers_cm-1": "48 61 71 73 88 105 133 223 253 287 599 665 1277 1571 2100", "to_the_nearest_spectators_Å": ["I1–F(l) 3.39", "I5–F(l) 3.66", "I1–P(l) 3.72"], "structure_Å": "I1 0.00 0.00 2.39; Si2 -2.52 0.56 1.96; H3 -3.03 0.22 3.32; H4 -3.24 -0.82 1.38; I5 -4.05 3.02 2.31; Mo(s) -0.11 -0.24 -0.51; Mo(s) -3.33 -0.51 -0.41; Si(s) -1.80 1.71 -0.03; Mo(s) -4.17 2.65 -0.52; F(l) -0.67 3.32 2.14; F(l) -6.56 5.65 2.74; P(l) 0.48 -3.67 1.96"}}, "notes": ["In RPBE the reactant lies above the free molecule at this structure, so barriers and rates from that state mean little there."], "doubts": ["Some of these results are doubtful; see the notes after them."], "notes_on_the_results": {"doubts": ["In rev-vdW-DF2 2 of 5 starts of SiH2I2* on the clean face didn't stay as they were. The lowest of those became SiHI2* + H*, 0.04 eV below the given state, which may be short-lived.", "On PET-MAD 36 of 112 starts of SiH2I2* on the clean face broke up, so it may split as it lands. Its state is only the lowest that stayed whole.", "In rev-vdW-DF2 2 of 5 starts of SiH2I* on the clean face didn't stay as they were. The lowest of those became SiH2* + I*, 0.51 eV below the given state, which may be short-lived."]}, "run_times": ["a search for a fragment's layers with the learned potential PET-MAD (120 atoms): 2,661 s on 16 vCPUs (AMD EPYC).", "anneals by molecular dynamics, and relaxations with a learned potential, and not DFT (92 atoms): 115 s on one shared H100.", "relaxations with a learned potential, and not DFT (92 atoms): 2 s on one shared H100.", "rev-vdW-DF2 relaxation of a slab in our DFT code, 5 runs (92 atoms): 112 to 155 s each on 16 vCPUs (AMD EPYC).", "rev-vdW-DF2 single point on a slab in our DFT code, with a search for lower electronic states, 3 runs (92 to 97 atoms): 21 to 781 s each on 16 vCPUs (AMD EPYC, Intel Xeon).", "a search for a fragment's poses with the learned potential PET-MAD (77 atoms): 943 s on 16 vCPUs (AMD EPYC).", "a search for a step's saddles with the learned potential PET-MAD, 2 runs (77 to 97 atoms): 883 to 1,153 s each on 16 vCPUs (AMD EPYC).", "a search for a fragment's poses among spectators with the learned potential PET-MAD (97 atoms): 892 s on 16 vCPUs (Intel Xeon).", "rev-vdW-DF2 search for a saddle and its ends in our DFT code, with the learned potential PET-MAD choosing the steps (97 atoms): 4,402 s on 16 vCPUs (Intel Xeon).", "r²SCAN+rVV10 single point on a slab in our DFT code, with a search for lower electronic states, 2 runs (92 to 97 atoms): 239 to 464 s each on 16 vCPUs (AMD EPYC, Intel Xeon).", "optB88-vdW single point on a slab in our DFT code, with a search for lower electronic states, 2 runs (92 to 97 atoms): 75 to 167 s each on 16 vCPUs (AMD EPYC, Intel Xeon).", "RPBE single point on a slab in our DFT code, with a search for lower electronic states, 2 runs (92 to 97 atoms): 72 to 111 s each on 16 vCPUs (AMD EPYC, Intel Xeon).", "rev-vdW-DF2 force constants of an adsorbate by finite differences in our DFT code (97 atoms): 1,110 s on 16 vCPUs (Intel Xeon)."]}